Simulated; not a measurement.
{"formula": "Li2MoO4", "space_group": "R-3", "property": "the elastic constants, and the bulk, shear and Young's moduli, in HSE06+D3", "method": {"name": "small strains in HSE06, starting from the crystal as relaxed in HSE06+D3", "program": "dft", "run_in": "HSE06+D3", "as_run": ["The DFT code strained the relaxed crystal in HSE06+D3. Its stresses are corrected for a coarse k-mesh by runs of r²SCAN+rVV10."], "in_general": "The crystal is relaxed in HSE06, with D3 dispersion if its ground state is in HSE06+D3 or has layers, chains or molecules, and strained slightly along each independent direction, in its magnetic order. Each cell's atoms are relaxed on a coarse k-mesh, and r²SCAN's change of stress on a fine one corrects for that, except in magnetic, correlated or nearly gapless insulators. The moduli are Hill's means at 0 K. The DFT code relaxes the crystal and each strained cell's atoms, and gives the stresses. Our own scripts combine them and fit the constants."}, "notes": ["The DFT code strained the relaxed crystal in HSE06+D3. Its stresses are corrected for a coarse k-mesh by runs of r²SCAN+rVV10."], "structure": {"cell": {"a": 14.139, "c": 9.45}, "sites": [["Li", "18f", 0.0192, 0.2115, 0.4142], ["Li", "18f", 0.0233, 0.214, 0.0846], ["Mo", "18f", 0.0193, 0.2144, 0.7494], ["O", "18f", 0.0013, 0.3281, 0.7483], ["O", "18f", 0.0875, 0.2131, 0.5951], ["O", "18f", 0.0893, 0.2144, 0.9031], ["O", "18f", 0.0978, 0.2085, 0.2498]], "relaxed_in": "HSE06+D3", "starting_structure": "a measured one from the Crystallography Open Database"}, "values": {"bulk_modulus_in_HSE06+D3_in_GPa": 51, "shear_modulus_in_HSE06+D3_in_GPa": 19, "Young's_modulus_in_HSE06+D3_in_GPa": 50}, "notes_on_the_results": {"notes": ["Elastic constants in GPa (atoms relaxed under strains of about 1%, x along a and y in the plane of a and b): C₁₁ = 73.8, C₁₂ = 45.0, C₁₃ = 30.6, C₃₃ = 99.6, C₄₄ = 18.2, C₁₄ = 0.4, C₁₅ = −0.3.", "A polycrystal, by Hill's mean: bulk modulus 51.0 GPa, shear modulus 18.7 GPa, Young's modulus 50.1 GPa, Poisson's ratio 0.34.", "Held at the hybrid's lattice and not its own, and with its atoms relaxed, r²SCAN+rVV10 gives a bulk modulus of 51.5 GPa and a shear modulus of 16.8 GPa."]}, "run_times": {"this_calculation": ["r²SCAN+rVV10 relaxation in a fixed cell for the elastic constants, 5 runs (42 atoms, 32 k-points): from 31 s to 58 s (both of those: 5 steps) on 16 vCPUs, summing to 3.9 min.", "HSE06+D3 relaxation in a fixed cell for the elastic constants, 4 runs (42 atoms, 2×2×2 k-mesh): from 31 s to 82 s (both of those: 4 steps) on 16 vCPUs, summing to 3.4 min.", "r²SCAN+rVV10 single point for the elastic constants, 8 runs (42 atoms): from 5 s (2×2×2 k-mesh) to 15 s (32 k-points) on 16 vCPUs, summing to 73 s.", "Together these used 2.3 vCPU-hours."]}}